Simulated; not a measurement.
{"formula": "LiAc2RuO6", "space_group": "P2_1/c", "property": "Mössbauer parameters", "of": {"nucleus": "99Ru"}, "method": {"name": "r²SCAN", "program": "dft", "known_error": "In our tests its isomer shifts missed 11 measured ones by 0.06 mm/s on average, of a range of 1.9."}, "notes": ["The parameters are for atoms at rest. Velocities are for the γ ray of 89.4 keV. The coupling is eQVzz, for the excited level's tabulated quadrupole moment Q of +231 mb (Stone, IAEA, INDC(NDS)-0833, 2021).", "The hyperfine field rests on the calculated magnetic order, leaves out its orbital and dipolar parts, which can be as large, and isn't given as a value. In our tests on two oxides, with parallel spins, it was 0.9 and 2.9 times the measured one.", "The isomer shift is against Ru metal, from the density at the nucleus by a straight line that is fitted to the measured shifts of 11 sites. Four of those are complex ions, which we calculated in salts of our own choice. We haven't compared this nucleus's calculated couplings with measured ones.", "The gradients are those of the magnetic state, whose order, uneven filling of the orbitals or slight distortion can give a site a gradient or an asymmetry that the structure's symmetry forbids.", "The gradient at Ru depends on how its open d shell is filled, which spin–orbit coupling, left out here, can change. In our tests on four salts of Fe with nearly degenerate d orbitals, the splittings were mostly 1.6 to 3 times too large.", "Where the asymmetry is near 1, the signs and Vzz's axis say little.", "A range runs over a site's atoms, which the magnetic state makes differ.", "The remaining notes are on the crystal's structure and ground state.", "The magnetic orders were compared without spin–orbit coupling, which is strong on Ru, and can change which is lowest.", "r²SCAN can choose the wrong magnetic order, or give one to a crystal that really has none."], "caution": "The crystal's structure or ground state is in some doubt; see the notes after the results.", "structure": {"cell": {"a": 5.678, "b": 5.602, "c": 9.76, "beta": 125.5}, "sites": [["Li", "2a", 0, 0, 0], ["Ac", "4e", 0.2517, 0.0091, 0.7494], ["Ru", "2d", 0.5, 0, 0.5], ["O", "4e", 0.2031, 0.0027, 0.2582], ["O", "4e", 0.2773, 0.7322, 0.0291], ["O", "4e", 0.2992, 0.2453, 0.0291]], "relaxed_in": "r²SCAN", "starting_structure": "a guess, made by putting other elements into another crystal's structure, and relaxing or resizing it with learned potentials"}, "values": {"sites": {"Ru": {"isomer_shift_mm_per_s": 0.11, "quadrupole_coupling_mm_per_s": {"from": -0.04, "to": 0.04}, "Vzz_1e21_V_per_m2": {"from": -0.52, "to": 0.56}, "asymmetry": {"from": 0.87, "to": 0.92}, "contact_hyperfine_field_T": null}}}, "ground_state": {"method": "r²SCAN", "program": "dft", "energy_above_hull_meV_per_atom": 0, "magnetic_order": "antiferromagnetic"}, "notes_on_the_results": {"notes": ["At Ru the calculation gives a contact hyperfine field of size 48.5 T.", "By Löwdin's projections, Ru's d orbitals hold 5.99 electrons, and dxy + dx²−y² − (dxz + dyz)/2 − dz² is −0.01, with z along the axis of Vzz. These counts move charge from anions to cations, so they compare only between sites with like neighbours, and to about 0.03 electron. A positive imbalance makes Vzz more positive, but uneven p orbitals, which aren't counted, often outweigh it.", "The remaining notes are on the crystal's structure and ground state.", "In its magnetic order, a distortion shifts atoms by up to 0.01 Å, which is averaged out in the structure that is given.", "Without a U, the gap in r²SCAN of a compound with moments on an open d shell can be several times too narrow."]}, "run_times": {"this_property": ["r²SCAN single point with electric field gradients (40 atoms, 96 k-points, spin-polarised): 98 s on 16 vCPUs (Intel Xeon).", "r²SCAN single point (40 atoms, 96 k-points, spin-polarised): 2.6 min on 16 vCPUs (Intel Xeon).", "Together these used 68 vCPU-minutes."]}}